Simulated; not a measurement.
{"formula": "Ba2MgAu3Al4", "space_group": "P-4m2", "property": "optical response and colour of a metal", "method": {"name": "r²SCAN", "program": "dft", "known_error": "In our tests on 21 metals, its reflectance near 633 nm missed the measured one by 4 percentage points in the median, but by 19 to 28 in copper, TiN and AuAl₂, and in an earlier test by 38 in VN."}, "notes": ["The spectrum is that of independent particles, without local fields or spin–orbit coupling. The free electrons' damping isn't calculated, but taken as 0.1 eV. The transitions between bands are smeared by 0.1 eV, and their lifetimes, which would smooth peaks and dips, are left out.", "A reflectance is a flat surface's at normal incidence, and the colour is that of its mirror reflection in daylight. They and ε are means over polarisations. The film is free-standing and has that mean ε, and the sunlight is AM1.5G. The sphere is far smaller than the wavelength, and a value for a range is a mean over photon energy.", "r²SCAN puts the filled d bands of Au too high, so any transitions from them begin too low, in a true metal by some tenths of an eV.", "The lowest plasmon is taken as the first energy at which ε₁ rises through zero with an ε₂ under 2, or under 5 if that zero is sharp. The strongest peak of energy loss can lie far higher. Over 8 eV ε₁ often grazes zero, so the plasmon can be many eV wide, and another zero could have counted. Its energy hasn't been tested against measurement."], "values": {"unscreened_plasma_energy_of_free_electrons_eV": 4.01, "least_unscreened_plasma_energy_over_polarisations_eV": 2.93, "polarisation_of_plasmon_and_onset": "across c", "lowest_plasmon_eV": 11.13, "interband_onset_eV": null, "reflectance_percent": {"450 nm": 49, "550 nm": 59, "633 nm": 59, "650 nm": 60}, "permittivity_at_633_nm": {"ε1": -5.6, "ε2": 15}, "interband_ε2": {"0.5 eV": 74, "0.75 eV": 38, "1 eV": 23, "1.25 eV": 20, "1.5 eV": 22, "2 eV": 14, "3 eV": 8.9, "5 eV": 5.6}, "plasmonic_quality_−ε1/ε2_at_633_nm": 0.38, "colour_CIELAB": {"L*": 80, "a*": -2, "b*": 7, "C*": 7}, "sunlight_absorbed_by_an_opaque_piece_percent": 38, "daylight_through_a_10_nm_film_percent": 31, "width_of_hyperbolic_range_eV": 0.0, "absorption_of_a_small_sphere_in_water_um2_per_um3": {"400 to 700 nm": 23, "700 to 1350 nm": 6.2}, "mean_interband_ε2_from_800_to_2500_nm": 31}, "structure": {"cell": {"a": 4.604, "c": 11.037}, "sites": [["Ba", "2g", 0, 0.5, 0.2547], ["Mg", "1a", 0, 0, 0], ["Au", "1b", 0.5, 0.5, 0], ["Au", "2g", 0, 0.5, 0.6186], ["Al", "1c", 0.5, 0.5, 0.5], ["Al", "1d", 0, 0, 0.5], ["Al", "2g", 0, 0.5, 0.8603]], "relaxed_in": "r²SCAN", "starting_structure": "a calculated one from the Alexandria database"}, "ground_state": {"method": "r²SCAN", "program": "dft", "energy_above_hull_meV_per_atom": 88, "magnetic_order": "none"}, "notes_on_the_results": {"notes": ["The free electrons' plasma energy is 4.01 eV (4.5 across c and 2.9 along c). The plasmon is given for light polarised across c, where the crystal conducts best. With the transitions between bands, the lowest plasmon lies at 11.13 eV, where that polarisation's ε₁ rises through zero and ε₂, with the free electrons' part, is 1.1.", "For light polarised across c, the ε₂ of the transitions between bands is already over 1 at 0.3 eV, the lowest energy that is looked at, so no onset is given. A clear window, in which it stays under 1 just above the plasmon, is looked for only where the plasmon lies under 5 eV.", "At 633 nm, depending on the polarisation, it reflects 57% across c and 63% along c, a contrast of 6 points.", "The absorption of a small sphere of it in water has no strong, clear peak between 0.5 and 5 eV, but rises to 86 μm² per μm³ by 5 eV. The sphere's plasmon needs ε₁ near −3.5 and a small ε₂."]}, "run_times": {"this_property": ["r²SCAN single point with independent-particle optics (10 atoms, 256 k-points, 128-point k-mesh for the optics, 129 bands, k·p interpolation between the k-points): 1.8 min on 4 vCPUs (AMD EPYC)."]}}